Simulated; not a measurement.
{"formula": "CaP3", "space_group": "C2/m", "property": "elastic stiffness", "method": {"name": "r²SCAN, from the stresses under strains of about 1% with the atoms relaxed, at 0 K", "program": "dft", "known_error": "In our tests of r²SCAN on semiconductors and insulators without moments, the bulk modulus was typically 6% from the measured one (167 crystals), and the shear modulus 4%, mostly too high (57). The strained cells have tetrahedra with Blöchl's correction."}, "notes": ["The constants are the independent ones, in Voigt's notation, with x along a and y in the plane of a and b.", "The first three moduli are a polycrystal's, as Hill's means of Reuss's and Voigt's bounds, and they give the sound speeds and the Debye temperature. The hydrostatic bulk modulus is a single crystal's, in the limit of zero pressure. The minimum conductivity is Cahill's estimate of what vibrations alone would carry in the same solid fully disordered, at high temperature, and isn't the crystal's.", "An elastically stable crystal can still have unstable vibrations."], "caution": "Some of these results are doubtful; see the notes after them.", "values": {"bulk_modulus_GPa": 56.5, "shear_modulus_GPa": 27.9, "young_modulus_GPa": 71.9, "poisson_ratio": 0.29, "elastically_stable": true, "elastic_constants_GPa": {"C11": 120, "C12": 18.1, "C13": 27.4, "C22": 134, "C23": 32.6, "C33": 106, "C44": 33.4, "C55": 29.6, "C66": 19.6, "C15": 10.1, "C25": 10.2, "C35": -0.2, "C46": 18.1}, "density_g_per_cm3": 2.71, "hydrostatic_bulk_modulus_GPa": 55.6, "bulk_modulus_bounds_GPa": [55.6, 57.3], "shear_modulus_bounds_GPa": [20.6, 35.3], "universal_anisotropy_index": 3.6, "bulk_over_shear_modulus": 2.02, "young_moduli_along_x_y_z_GPa": [109, 120, 93.2], "linear_compressibilities_along_x_y_z_per_TPa": [6.5, 5.43, 6.05], "longitudinal_sound_speed_km_per_s": 5.88, "transverse_sound_speed_km_per_s": 3.21, "mean_sound_speed_km_per_s": 3.58, "debye_temperature_K": 390, "minimum_lattice_thermal_conductivity_W_per_m_K": 0.92}, "structure": {"cell": {"a": 11.164, "b": 7.314, "c": 8.319, "beta": 105.99}, "sites": [["Ca", "4i", 0.0433, 0, 0.2334], ["Ca", "4i", 0.2977, 0, 0.7219], ["P", "4i", 0.3223, 0, 0.3392], ["P", "4i", 0.422, 0, 0.1397], ["P", "8j", 0.1013, 0.2554, 0.5205], ["P", "8j", 0.1491, 0.2469, 0.9925]], "relaxed_in": "r²SCAN", "starting_structure": "a guess, made by putting other elements into another crystal's structure, and relaxing or resizing it with learned potentials"}, "ground_state": {"method": "r²SCAN", "program": "dft", "energy_above_hull_meV_per_atom": 16, "magnetic_order": "none"}, "notes_on_the_results": {"notes": ["The crystal is so anisotropic that its polycrystal's shear modulus, and what follows from that, is only a rough guide.", "The remaining notes are on the crystal's structure and ground state.", "The crystal lies 16 meV per atom above another structure of this formula, one from the Materials Project in space group P-1.", "In r²SCAN, a gap as narrow as this crystal's is often half the real one, or less."]}, "run_times": {"this_property": ["r²SCAN relaxation in a fixed cell for the elastic constants, 8 runs (16 atoms, 800 k-points): from 41 s (4 steps) to 2.1 min (6 steps) on 16 vCPUs (Intel Xeon), summing to 10 min."]}}